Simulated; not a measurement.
{"formula": "Cs2NaCoCl6", "space_group": "Immm", "property": "a calculation that gave no result", "of": {"calculation": "a search for hops corrected in HSE06", "settings": {"ion": "Na", "by": "vacancy", "directions": 1}}, "method": {"name": "a search for hops corrected in HSE06, for the crystal as relaxed in r²SCAN+U+rVV10 (U = 2.3 eV on Co)", "program": "dft"}, "notes": ["The remaining notes are on the crystal's structure and ground state.", "In our tests on five chlorides and bromides, the gap in r²SCAN with a U was up to 1.5 eV too narrow.", "r²SCAN+U+rVV10 can choose the wrong magnetic order, or give one to a crystal that really has none.", "With a U, an order of the d orbitals can distort a crystal far more than it really does."], "caution": "Some of these results are doubtful; see the notes after them.", "structure": {"cell": {"a": 7.197, "b": 7.238, "c": 10.266}, "sites": [["Cs", "4i", 0, 0, 0.2503], ["Na", "2b", 0, 0.5, 0.5], ["Co", "2d", 0.5, 0, 0.5], ["Cl", "4j", 0.5, 0, 0.2659], ["Cl", "8n", 0.2311, 0.2677, 0]], "relaxed_in": "r²SCAN+U+rVV10 (U = 2.3 eV on Co)", "starting_structure": "a calculated one from the Alexandria database"}, "ground_state": {"method": "r²SCAN+U+rVV10", "program": "dft", "energy_above_hull_meV_per_atom": 31, "magnetic_order": "antiferromagnetic"}, "notes_on_the_results": {"notes": ["Those differ slightly, which adds to the error of any difference between the runs, and can by itself fail a check.", "No barrier is given for Na by vacancies, since in the vacancy's supercell, atoms over 4.5 Å from the vacancy ended with their orbitals filled otherwise than in the perfect crystal. The search ran in the learned potential PET-OMat, in a supercell of 80 atoms that repeats every 14.4 Å, with the crystal's lattice held. The vacancy is made by removing Na⁺, against a uniform background charge. The lattice is r²SCAN+U+rVV10's, and HSE06's own could give another barrier. Nothing is added to HSE06 for the dispersion forces that the ground state's method has. r²SCAN+U+rVV10 by the DFT code ran first, and put the saddle that seems to limit the path at 1.26 eV, with no correction for the cell's size. That isn't HSE06's value. Energies are counted from the vacancy's lowest form, and the potential's values, with the same correction for the cell's size, are in brackets. Those values and all of the potential's other figures below come from structures that the potential relaxed and DFT didn't. The hop calculated in HSE06 is one of 7.24 Å along ⟨111⟩, with its saddle at 1.19 eV (0.89). The potential's own energies, on structures that it relaxed and DFT didn't, give 0.89 eV. Taken as they stand, DFT's give a path in the (1 −1 0) plane at 1.19 eV, which includes −0.06 eV for the cell's size, from structures that the potential relaxed and DFT didn't. That figure fails a check, so it may be far off, and doesn't count as a value. In the supercell the potential has 0.95 eV for the saddle that limits its own easiest path, and on the same structures, with no atom moved, a second potential, MACE-MPA-0, has 1.02 eV.", "The remaining notes are on the crystal's structure and ground state.", "The crystal's structure is within 0.1 Å of space group Fm-3m.", "The crystal's relaxation began in space group Fm-3m with 10 atoms in the primitive cell, and didn't keep that symmetry."]}, "run_times": {"this_calculation": ["HSE06 single point, 2 runs (20 atoms, 8 k-points, spin-polarised): 39 s to 1.7 min each on 16 vCPUs (Intel Xeon).", "HSE06 single point, 5 runs (79 atoms, 1 k-point, spin-polarised, charged cell): 6.2 to 16 min each on 32 vCPUs (Intel Xeon), summing to 53 min.", "r²SCAN+U+rVV10 single point (20 atoms, 8 k-points, spin-polarised): 13 s on 4 vCPUs (AMD EPYC).", "r²SCAN+U+rVV10 single point, 3 runs (79 atoms, 1 k-point, spin-polarised, charged cell): 1.8 to 5.7 min each on 16 vCPUs, summing to 10 min.", "The learned potential PET-OMat, relaxations and nudged elastic bands for a vacancy's hops, then single points of the smaller cell in MACE-MPA-0 (79 atoms, at least 7 paths, minima and saddles relaxed again with 319 atoms): 11 min on 16 vCPUs (Intel Xeon).", "The learned potential PET-OMat, finite-difference Hessian to precondition DFT's steps, 2 runs (79 atoms): 65 to 68 s each on 4 vCPUs (AMD EPYC).", "r²SCAN+U+rVV10 single point, 2 runs (79 atoms, 1 k-point, spin-polarised, charged cell): 15 to 29 min each on 16 vCPUs (Intel Xeon).", "Together these used 46 vCPU-hours."]}}